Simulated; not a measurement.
{"formula": "SrHClF2", "space_group": "P2_1/m", "property": "electric field gradients and quadrupole couplings", "method": {"name": "r²SCAN", "program": "dft", "known_error": "In our tests on 74 crystals, 83 quadrupole couplings of various elements lay typically 10% from the measured ones, and within 25% four times in five, though small ones can be far off."}, "notes": ["The gradients are for atoms at rest. Vzz is the tensor's principal value of largest size. A coupling is the size of eQVzz/h, for the isotope's tabulated quadrupole moment Q (Stone, IAEA, INDC(NDS)-0833, 2021). A site's number counts its element's sites in the structure's order.", "Our tests had no ²H.", "The remaining notes are on the crystal's structure and ground state.", "The gap of a halide in r²SCAN is typically 25 to 35% too narrow, by our tests."], "values": {"sites": {"Sr": {"Vzz_1e21_V_per_m2": -1.42, "asymmetry": 0.21, "isotope": "87Sr", "quadrupole_coupling_size_MHz": 10.5, "highest_NQR_line_MHz": 1.74}, "H": {"Vzz_1e21_V_per_m2": 1.64, "asymmetry": 0.01, "isotope": "2H", "quadrupole_coupling_size_MHz": 0.114, "highest_NQR_line_MHz": 0.085}, "Cl": {"Vzz_1e21_V_per_m2": 2.24, "asymmetry": 0.49, "Vzz_axis": "at 60° to its shortest bond (to Sr)", "isotope": "35Cl", "quadrupole_coupling_size_MHz": 4.43, "highest_NQR_line_MHz": 2.3}, "F1": {"Vzz_1e21_V_per_m2": 5.18, "asymmetry": 0.05}, "F2": {"Vzz_1e21_V_per_m2": 16.7, "asymmetry": 0.14}}}, "structure": {"cell": {"a": 5.181, "b": 4.126, "c": 7.17, "beta": 102.4}, "sites": [["Sr", "2e", 0.1719, 0.25, 0.2458], ["H", "2e", 0.3705, 0.25, 0.868], ["Cl", "2e", 0.7322, 0.25, 0.4406], ["F", "2e", 0.1161, 0.25, 0.8879], ["F", "2e", 0.568, 0.25, 0.8716]], "relaxed_in": "r²SCAN", "starting_structure": "a calculated one from the Alexandria database"}, "ground_state": {"method": "r²SCAN", "program": "dft", "energy_above_hull_meV_per_atom": 0, "magnetic_order": "none"}, "notes_on_the_results": {"notes": ["By Löwdin's projections, Cl's p orbital along the axis of Vzz holds 1.82 electrons, and the two across it 1.84 each on average. These counts move charge from anions to cations, so they compare only between sites with like neighbours, and to about 0.03 electron. In our tests an imbalance of under 0.2 electron followed the gradient poorly."]}, "run_times": {"this_property": ["r²SCAN single point with electric field gradients (10 atoms, 252 k-points): 15 s on 4 vCPUs (Intel Xeon).", "r²SCAN single point (10 atoms, 252 k-points): 24 s on 4 vCPUs (Intel Xeon).", "Together these used 2.6 vCPU-minutes."]}}